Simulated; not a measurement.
{"formula": "La2Hf2O5S2", "space_group": "I4/mmm", "property": "Seebeck coefficient against doping and temperature", "of": {"carriers": "electrons"}, "method": {"name": "Boltzmann equation at a constant relaxation time, on r²SCAN's bands with spin–orbit coupling", "program": "The DFT code and BoltzTraP2 26.3.1", "known_error": "In our only tests with gaps over 1 eV in r²SCAN, on three oxides and TiCoSb, whose gaps reach 2.2 eV, it fell short of all 14 measured coefficients, typically by a third. Our checks add no k-points between the lines that a note describes, so a value can occasionally be off by several times what they show, above all where many bands cross near an edge, as in a supercell."}, "notes": ["Each mass is that of one parabolic band with as many electrons and the same conductivity or Seebeck coefficient.", "While one sign of carrier conducts, the coefficient depends on how the relaxation time changes with energy, and not on its length. The second set of values has scattering in proportion to the density of states, which in doped crystals missed measurements by more, nearly always falling short, and sometimes had the wrong sign.", "The highest power factor is sought among the dopings of 10¹⁷ to 10²¹ per cm³ that give the coefficient the carriers' own sign, and leave the Fermi level within 0.5 eV of the gap.", "Doping only moves the Fermi level in the static crystal's bands, which is crude at 10²¹ per cm³. Phonon drag and polarons are left out, and whether the crystal can be so doped or so heated isn't calculated.", "The remaining notes are on the crystal's structure and ground state.", "The gap in r²SCAN is typically 20 to 30% too narrow, by our tests."], "caution": "Some of these results are doubtful; see the notes after them.", "values": {"net_doping_per_cm3": [1e+18, 1e+19, 1e+20, 1e+21], "seebeck_coefficient_microvolt_per_K": {"300 K": [-490, -292, -102, null], "600 K": [-551, -352, -156, null], "900 K": [-586, -388, -190, -39]}, "seebeck_coefficient_with_scattering_by_density_of_states_microvolt_per_K": {"300 K": [-484, -287, -97, null], "600 K": [-544, -345, -148, null], "900 K": [-575, -377, -179, -3]}, "seebeck_coefficient_by_axis_microvolt_per_K": {"a": {"300 K": [-491, -293, -102, null], "600 K": [-551, -353, -156, null], "900 K": [-586, -388, -190, -39]}, "c": {"300 K": [-400, -201, -10, null], "600 K": [-453, -253, -48, null], "900 K": [-485, -286, -84, -268]}}, "conductivity_over_relaxation_time_1e18_per_ohm_m_s": {"300 K": [0.04, 0.4, 3.9, null], "600 K": [0.038, 0.38, 3.7, null], "900 K": [0.037, 0.37, 3.6, 25]}, "conductivity_over_relaxation_time_by_axis_1e18_per_ohm_m_s": {"a": {"300 K": [0.06, 0.6, 5.8, null], "600 K": [0.057, 0.57, 5.6, null], "900 K": [0.055, 0.55, 5.4, 38]}, "c": {"300 K": [0.00023, 0.002, 0.0075, null], "600 K": [0.0001, 0.00097, 0.0053, null], "900 K": [6.2e-05, 0.00059, 0.0038, 0.022]}}, "fermi_level_above_the_conduction_band_bottom_eV": {"300 K": [-0.09, -0.03, 0.06, null], "600 K": [-0.22, -0.1, 0.05, null], "900 K": [-0.37, -0.19, 0.02, 0.5]}, "conductivity_mass_in_electron_masses": {"300 K": [0.7, 0.71, 0.73, null], "600 K": [0.73, 0.74, 0.76, null], "900 K": [0.77, 0.77, 0.79, 1.1]}, "seebeck_mass_in_electron_masses": {"300 K": [0.98, 0.96, 0.79, null], "600 K": [0.78, 0.77, 0.7, null], "900 K": [0.68, 0.68, 0.63, 0.44]}, "highest_power_factor_over_relaxation_time_1e10_W_per_m_K2_s": {"300 K": 4.8, "600 K": 9.2, "900 K": 13}, "doping_at_that_power_factor_per_cm3": {"300 K": 4e+19, "600 K": 9e+19, "900 K": 1e+20}, "seebeck_coefficient_at_that_power_factor_microvolt_per_K": {"300 K": -168, "600 K": -169, "900 K": -174}, "gap_of_these_bands_eV": 2.6}, "structure": {"cell": {"a": 4.028, "c": 24.096}, "sites": [["La", "4e", 0, 0, 0.33], ["Hf", "4e", 0, 0, 0.0803], ["O", "2a", 0, 0, 0], ["O", "8g", 0, 0.5, 0.1019], ["S", "4e", 0, 0, 0.204]], "relaxed_in": "r²SCAN", "starting_structure": "a calculated one, made by putting other elements into a structure from the Materials Project or the Crystallography Open Database and relaxing it with the learned potential PET-OMat"}, "ground_state": {"method": "r²SCAN", "program": "dft", "energy_above_hull_meV_per_atom": 0, "magnetic_order": "none"}, "notes_on_the_results": {"notes": ["The bands have a gap of 2.60 eV, against a gap of 2.66 eV without spin–orbit coupling. r²SCAN puts empty f bands too low and filled ones too high, so these results would be unreliable if the narrow f bands of La lay near a band edge, which this calculation doesn't tell.", "The sums count the calculated bands' states within 1.2 eV of the band edges, with BoltzTraP2's limit on the Fermi function's argument (fd._FD_XMAX) set to 60. For the second set, our script finds the mean squared velocity at each energy in bins of 0.005 meV, on up to eight randomly shifted k-meshes.", "BoltzTraP2 interpolated the bands from 178 k-points that symmetry leaves distinct, and misses further points near the edges by about 1 meV. The crystal's lattice planes lie up to 12.0 Å apart, so each k-point near a band edge was put on a line of 12 across the zone, at right angles to those planes. As a check, the sums were repeated with lines of half as many, and with a Fourier series that is smoother from one line to the next, each time with other random shifts. That changes the given tables of Seebeck coefficients and conductivities by 1% or less, with a coefficient's size taken as at least 86 μV/K and at most 500.", "A null Seebeck coefficient at one doping is where the Fermi level would lie over 0.5 eV beyond the gap, which wasn't calculated.", "The values without an axis are for grains of all orientations side by side. It can conduct under 5% as well along c as it does at best, so the coefficient there is of little use."]}, "run_times": {"this_property": ["r²SCAN+SOC single point with band energies, 3 runs (11 atoms, 49 k-points): from 11 s (bands at 30 k-points) to 15 s (bands at 52 k-points) on 16 vCPUs (AMD EPYC), summing to 39 s.", "r²SCAN+SOC single point with band energies (11 atoms, 49 k-points, bands at 101 k-points): 2.6 min on 4 vCPUs (Intel Xeon).", "BoltzTraP2, band interpolation and Boltzmann transport, 3 runs (11 atoms, 9 bands): from 18 s (178 irreducible k-points) to 24 s (114 irreducible k-points) on 4 vCPUs (AMD EPYC), summing to 61 s.", "Together these used 25 vCPU-minutes."]}}